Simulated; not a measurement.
{"formula": "CsV2S3", "space_group": "Cmcm", "property": "altermagnetism and spin splitting", "method": {"name": "r²SCAN+rVV10", "program": "dft", "known_error": "Its classing of a given order agreed with a second analysis for all 137 antiferromagnets in our tests, so it is as sure as the calculated order and structure."}, "notes": ["The remaining notes are on the crystal's structure and ground state.", "r²SCAN+rVV10 can give a metal moments that are too large, or that the real one lacks, and can choose the wrong order."], "caution": "The crystal's structure or ground state is in some doubt; see the notes after the results.", "structure": {"cell": {"a": 9.375, "b": 11.829, "c": 5.58}, "sites": [["Cs", "4c", 0, 0.1736, 0.25], ["V", "8e", 0.3653, 0, 0], ["S", "4c", 0, 0.6201, 0.25], ["S", "8g", 0.228, 0.8978, 0.25]], "relaxed_in": "r²SCAN+rVV10", "starting_structure": "a calculated one from the Open Quantum Materials Database"}, "values": {"is_altermagnet": false, "largest_spin_moment_within_a_sphere_μB": 1.0, "best_other_order_less_best_altermagnet_meV_per_magnetic_atom": -33}, "ground_state": {"method": "r²SCAN+rVV10", "program": "dft", "energy_above_hull_meV_per_atom": 147, "magnetic_order": "antiferromagnetic"}, "notes_on_the_results": {"notes": ["In the calculated order, spins are opposed in all of the V–V pairs at 2.53 Å and in all at 2.79 Å. The real crystal's pattern can be another.", "It isn't an altermagnet, since a translation takes one spin's atoms to the other's, which makes the two spins' bands the same at every k-point. Of the orders that were searched, the best altermagnet lies 33 meV per V higher.", "The remaining notes are on the crystal's structure and ground state.", "The ground state's bands, in r²SCAN+rVV10, touch or overlap only slightly, and that functional can close a real gap."]}}